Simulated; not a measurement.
{"material": "amorphous SiO₂/largely crystalline HfO₂ with an oxide layer of 50% Ca and 50% Sm", "family": "dipole layers between amorphous silica and largely crystalline hafnia", "design": {"dopant": "Sm", "codopant": "Ca", "share": 50}, "added_cations_1e14_per_cm2": {"Ca": 3.63, "Sm": 3.63}, "method": "Learned potentials made this structure. NEP89 quenched the two films, and PET-MAD relaxed them, and then, with every mass set to 25 u, melted the middle of the stack at 5000 K, held it at 3200 K for 4.5 ps, cooled it to 1400 K in 9 ps and then to 100 K, and relaxed it. r²SCAN in our DFT code at 500 eV (PAW, Γ point, dipole correction) then relaxed it for up to 12 steps, towards 0.12 eV/Å. Atoms tagged 0 stayed where the potentials put them, and those tagged 2 moved as one body. The undoped stacks' and crystalline oxides' values were calculated beforehand in our DFT code, with the same PAW files. A threshold shift is the vacuum step of a blank, which is the same stack with a layer of HfO₂, less this stack's. The learned potential is poor for open 4f shells, so it melted Y in place of Sm, and only the DFT relaxation tells the two apart. There Sm is trivalent, with its 4f electrons held in the core, so their levels are left out of the gap.", "check_against_measurements": "This method missed its check: for six elements, differences between mean shifts were 0.32 V off, where 0.25 was allowed and predicting no change gives 0.44. That supports a large change's direction, and not its size. The other quantities are unchecked. No measured shift was compared for Ca. No measured shift was compared for Sm.", "limits": "There is no silicon channel, gate metal or fixed charge, and the layer was put at the interface by hand. The potentials have no explicit long-range electrostatics. PET-MAD's energies favour large dipoles more than r²SCAN's do, so it probably exaggerates differences between layers. The slab's free faces can set its gap. The melt's height is fixed by an assumed volume for each oxide, which the added thickness mostly repeats.", "note": "This is one small glass. Its step scatters from glass to glass by 0.6 to 1.2 V, depending on the layer, so only the mean of many is a prediction. A state's shares are as our DFT code divides it among the atoms, and another division would give other shares.", "caution": "Some of these results are doubtful; see the notes after them.", "zero_of_the_shifts": "The blank only adds HfO₂ to HfO₂, which should shift nothing, yet its vacuum step lies 0.26 ± 0.05 V from that of the stack with no layer, for an unknown cause. So the zero of these shifts is unsure by about that much, and those from the blank were mostly more negative than the measured ones.", "threshold_shift_of_all_cells_V": {"mean": -0.645, "standard_error": 0.078, "cells": 128, "mean_from_the_stack_with_no_layer": -0.38}, "r2SCAN": {"vacuum_step_hafnia_less_silica_eV": -0.86, "slab_gap_eV": 4.295, "highest_filled_state_shares": {"Si": 0.01, "O": 0.95, "Hf": 0.0, "Sm": 0.02, "Ca": 0.01}, "lowest_empty_state_shares": {"Si": 0.0, "O": 0.41, "Hf": 0.59, "Sm": 0.0, "Ca": 0.0}, "threshold_shift_V": -1.053, "largest_force_left_eV_per_angstrom": 0.152, "dopants": {"Ca": {"effective_coordination_number": 4.3, "oxygen_bond_angstrom": 2.303, "share_of_its_oxygens_on_Si": 0.71, "share_of_its_oxygens_on_Hf": 0.41}, "Sm": {"effective_coordination_number": 4.95, "oxygen_bond_angstrom": 2.311, "share_of_its_oxygens_on_Si": 0.7, "share_of_its_oxygens_on_Hf": 0.35}}, "Si_O_Si_bridges": 37, "oxygens_on_one_Si": 22, "O_O_bonds": 0}, "structure_from_the_learned_potentials": {"cell_angstrom": [10.5, 10.5, 29.0], "elements": "Si Si O O O O Si Si O Si Si Si O O Si O O O O O Si Si Si O Si Si O O Si Si O Si O O O O O Si Si O O O O O O O O O O O Si O Si O O O Si O O O Si O O O O O O O O Si Si O O O O O O O O Hf Hf O Hf Hf O O Hf O O Hf Hf O O O Hf O O O O O O O Hf O O Hf Hf Hf Hf O O Hf Hf O O O Hf Hf O O O O O O Hf O O Hf Hf O O O O Hf O O Hf O O O Hf O Hf O Sm O O O O Sm Sm O Sm O Ca O O O Ca O Ca Ca", "tags": "010100010111011111010101011000001110111100011011101101011010000110011010122222112222222112211212121211111112222112212221112122121212211111221111111111111111111111", "positions_angstrom": [[0.085, 1.847, 6.27], [0.86, 7.841, 9.181], [5.733, 1.923, 8.933], [1.656, 4.7, 10.719], [9.48, 2.924, 5.639], [9.494, 8.159, 6.21], [8.336, 3.964, 6.266], [0.422, 8.371, 12.316], [6.788, 7.422, 5.981], [2.64, 3.334, 11.017], [6.892, 1.001, 9.675], [5.729, 8.876, 14.127], [6.843, 3.628, 5.692], [0.727, 8.397, 10.675], [4.556, 6.0, 14.872], [3.311, 3.862, 12.391], [1.303, 7.342, 13.156], [8.656, 10.132, 11.261], [8.656, 5.58, 6.162], [7.159, 3.928, 11.799], [0.212, 9.227, 6.561], [0.117, 5.122, 10.313], [4.4, 2.756, 8.538], [7.566, 3.987, 18.026], [8.275, 7.118, 6.642], [6.898, 8.245, 9.258], [7.468, 7.78, 10.725], [4.267, 8.167, 5.199], [3.259, 9.254, 5.949], [3.869, 7.798, 8.318], [1.657, 8.867, 5.838], [5.261, 3.991, 5.952], [3.134, 1.852, 14.813], [9.979, 5.492, 11.738], [9.311, 7.976, 12.578], [4.216, 2.88, 5.327], [5.039, 7.392, 14.154], [0.208, 10.254, 15.968], [7.873, 8.398, 16.145], [3.709, 3.394, 9.806], [1.594, 2.156, 5.721], [10.28, 0.24, 6.074], [2.362, 7.375, 8.745], [5.252, 7.939, 9.273], [5.544, 4.836, 14.348], [8.092, 7.309, 8.262], [8.426, 1.556, 9.365], [1.89, 1.955, 11.149], [6.674, 1.374, 11.256], [3.715, 9.208, 7.52], [7.561, 2.41, 12.201], [4.897, 6.119, 16.458], [5.203, 6.975, 5.878], [9.203, 2.28, 12.301], [8.313, 3.641, 7.847], [6.891, 8.809, 12.982], [8.078, 8.838, 11.88], [0.012, 2.103, 7.872], [0.107, 6.362, 9.215], [4.516, 6.73, 7.318], [3.172, 1.799, 5.998], [5.078, 5.465, 5.253], [3.427, 1.845, 7.609], [7.799, 8.35, 17.821], [9.964, 3.739, 9.797], [3.462, 0.288, 5.442], [4.916, 3.97, 7.565], [4.575, 9.936, 13.858], [6.894, 9.916, 9.152], [9.313, 2.744, 8.74], [9.825, 6.116, 19.158], [0.502, 9.185, 8.18], [5.585, 2.434, 20.02], [4.378, 4.302, 21.988], [1.902, 2.546, 23.746], [4.711, 6.051, 23.8], [9.96, 2.544, 23.801], [1.902, 6.049, 23.747], [8.34, 0.821, 18.297], [4.198, 6.205, 18.346], [3.268, 9.548, 22.273], [7.15, 9.55, 23.745], [5.856, 7.797, 23.375], [0.604, 4.294, 23.376], [4.378, 0.799, 21.989], [1.85, 7.799, 21.787], [0.603, 7.795, 23.374], [0.478, 9.528, 19.788], [2.838, 8.148, 18.007], [0.606, 0.794, 23.376], [8.519, 9.547, 22.273], [10.316, 7.479, 18.344], [2.886, 0.68, 18.197], [9.63, 0.796, 21.988], [1.53, 0.775, 19.658], [7.101, 7.795, 21.787], [0.334, 0.288, 17.524], [1.902, 9.547, 23.746], [4.873, 4.245, 18.4], [7.152, 6.05, 23.747], [0.263, 0.985, 14.927], [2.992, 9.505, 20.183], [9.174, 2.761, 18.297], [10.147, 4.69, 18.441], [9.599, 2.764, 16.376], [9.417, 9.548, 18.459], [1.626, 4.322, 19.442], [3.267, 6.051, 22.273], [5.853, 0.797, 23.375], [4.71, 9.548, 23.8], [7.148, 2.547, 23.745], [1.684, 7.708, 19.652], [6.843, 0.824, 19.698], [9.961, 6.045, 23.798], [1.85, 4.298, 21.79], [5.419, 0.783, 18.113], [8.517, 2.545, 22.274], [8.518, 6.046, 22.273], [4.708, 2.551, 23.801], [5.72, 9.607, 20.043], [2.907, 2.548, 20.149], [1.441, 9.295, 15.582], [9.628, 4.293, 21.989], [8.126, 2.61, 20.159], [3.268, 2.55, 22.273], [7.1, 0.797, 21.789], [0.398, 2.444, 19.435], [5.853, 4.299, 23.376], [4.24, 9.615, 18.595], [7.098, 4.299, 21.79], [8.254, 9.476, 20.132], [1.851, 0.8, 21.788], [9.629, 7.796, 21.986], [6.787, 7.874, 19.651], [5.307, 7.939, 18.252], [5.806, 6.092, 19.816], [4.118, 2.372, 18.524], [8.382, 6.234, 19.899], [4.379, 7.8, 21.986], [9.96, 9.545, 23.8], [9.296, 2.772, 14.343], [3.092, 6.117, 20.185], [6.554, 4.189, 19.722], [2.437, 3.313, 17.779], [7.992, 5.692, 12.681], [2.115, 5.794, 18.041], [0.817, 9.89, 12.672], [0.617, 3.692, 14.22], [6.576, 9.161, 15.532], [2.491, 10.482, 13.957], [1.552, 2.703, 15.896], [2.949, 5.772, 14.774], [1.618, 5.204, 13.05], [9.276, 9.392, 16.154], [10.482, 0.829, 11.104], [8.518, 4.546, 14.337], [0.511, 6.05, 20.268], [8.118, 6.984, 15.508], [1.672, 7.132, 16.203], [7.223, 2.14, 13.792], [4.897, 2.808, 13.654], [7.127, 5.066, 16.048]]}, "structure_after_r2SCAN": {"cell_angstrom": [10.5, 10.5, 29.0], "elements": "Si Si O O O O Si Si O Si Si Si O O Si O O O O O Si Si Si O Si Si O O Si Si O Si O O O O O Si Si O O O O O O O O O O O Si O Si O O O Si O O O Si O O O O O O O O Si Si O O O O O O O O Hf Hf O Hf Hf O O Hf O O Hf Hf O O O Hf O O O O O O O Hf O O Hf Hf Hf Hf O O Hf Hf O O O Hf Hf O O O O O O Hf O O Hf Hf O O O O Hf O O Hf O O O Hf O Hf O Sm O O O O Sm Sm O Sm O Ca O O O Ca O Ca Ca", "tags": "010100010111011111010101011000001110111100011011101101011010000110011010122222112222222112211212121211111112222112212221112122121212211111221111111111111111111111", "positions_angstrom": [[0.085, 1.847, 6.27], [0.859, 7.838, 9.187], [5.733, 1.923, 8.933], [1.64, 4.734, 10.7], [9.48, 2.924, 5.639], [9.494, 8.159, 6.21], [8.336, 3.964, 6.266], [0.389, 8.589, 12.33], [6.788, 7.422, 5.981], [2.709, 3.486, 11.103], [6.899, 1.024, 9.703], [5.73, 9.567, 13.972], [6.843, 3.628, 5.692], [0.784, 8.267, 10.729], [4.653, 6.712, 14.745], [3.484, 4.198, 12.315], [1.172, 7.668, 13.381], [8.721, 10.248, 11.07], [8.656, 5.58, 6.162], [6.893, 4.022, 11.727], [0.212, 9.227, 6.561], [0.1, 5.157, 10.274], [4.4, 2.756, 8.538], [7.629, 4.878, 17.966], [8.275, 7.118, 6.642], [6.892, 8.284, 9.238], [7.46, 7.895, 10.727], [4.267, 8.167, 5.199], [3.259, 9.254, 5.949], [3.869, 7.798, 8.318], [1.657, 8.867, 5.838], [5.261, 3.991, 5.952], [3.158, 2.446, 14.845], [9.922, 5.624, 11.636], [9.277, 8.212, 12.562], [4.216, 2.88, 5.327], [4.802, 8.218, 14.137], [0.198, 10.804, 15.65], [7.864, 9.096, 16.068], [3.622, 3.31, 9.792], [1.594, 2.156, 5.721], [10.28, 0.24, 6.074], [2.362, 7.375, 8.745], [5.256, 7.938, 9.273], [5.736, 5.693, 14.083], [8.092, 7.309, 8.262], [8.414, 1.582, 9.344], [1.987, 2.127, 11.575], [6.697, 1.423, 11.277], [3.715, 9.208, 7.52], [7.437, 2.574, 12.221], [4.995, 6.812, 16.335], [5.203, 6.975, 5.878], [9.08, 2.548, 12.274], [8.313, 3.641, 7.847], [6.857, 9.185, 12.846], [8.084, 9.047, 11.81], [0.012, 2.103, 7.872], [0.11, 6.352, 9.124], [4.516, 6.73, 7.318], [3.172, 1.799, 5.998], [5.078, 5.465, 5.253], [3.427, 1.845, 7.609], [7.817, 9.241, 17.736], [10.003, 3.715, 9.801], [3.462, 0.288, 5.442], [4.916, 3.97, 7.565], [4.726, 10.736, 13.57], [6.86, 9.948, 9.13], [9.313, 2.744, 8.74], [9.876, 6.987, 19.088], [0.502, 9.185, 8.18], [5.672, 3.322, 19.959], [4.441, 5.202, 21.899], [1.964, 3.446, 23.657], [4.773, 6.952, 23.711], [10.023, 3.444, 23.712], [1.965, 6.949, 23.658], [8.416, 1.683, 18.228], [4.28, 7.098, 18.22], [3.33, 10.448, 22.184], [7.213, 10.45, 23.656], [5.918, 8.698, 23.286], [0.667, 5.194, 23.287], [4.441, 1.7, 21.9], [1.913, 8.699, 21.698], [0.666, 8.695, 23.286], [0.544, 10.45, 19.607], [2.907, 9.05, 17.874], [0.669, 1.695, 23.287], [8.581, 10.447, 22.184], [10.328, 8.356, 18.294], [2.908, 1.62, 18.083], [9.693, 1.696, 21.899], [1.636, 1.64, 19.636], [7.164, 8.695, 21.699], [0.4, 0.97, 17.149], [1.964, 10.447, 23.657], [4.968, 5.14, 18.36], [7.215, 6.95, 23.658], [0.136, 1.506, 14.587], [3.062, 10.415, 20.072], [9.205, 3.636, 18.229], [10.215, 5.551, 18.377], [9.51, 3.364, 16.317], [9.477, 10.418, 18.282], [1.709, 5.243, 19.312], [3.33, 6.951, 22.184], [5.916, 1.698, 23.286], [4.772, 10.448, 23.711], [7.211, 3.447, 23.656], [1.74, 8.585, 19.494], [6.909, 1.692, 19.609], [10.024, 6.945, 23.709], [1.913, 5.198, 21.701], [5.482, 1.688, 18.022], [8.58, 3.445, 22.185], [8.581, 6.946, 22.184], [4.77, 3.451, 23.712], [5.758, 10.495, 19.93], [2.968, 3.454, 20.072], [1.478, 9.923, 15.282], [9.691, 5.194, 21.9], [8.212, 3.488, 20.08], [3.331, 3.45, 22.184], [7.163, 1.697, 21.7], [0.514, 3.236, 19.16], [5.916, 5.199, 23.288], [4.29, 10.508, 18.461], [7.161, 5.199, 21.701], [8.323, 10.354, 20.028], [1.913, 1.7, 21.699], [9.692, 8.697, 21.897], [6.84, 8.777, 19.559], [5.364, 8.832, 18.12], [5.858, 7.006, 19.725], [4.207, 3.289, 18.48], [8.435, 7.082, 19.834], [4.442, 8.7, 21.898], [10.023, 10.445, 23.711], [9.307, 3.23, 14.288], [3.161, 7.003, 20.071], [6.622, 5.104, 19.654], [2.585, 4.281, 17.681], [7.724, 5.928, 12.428], [2.154, 6.745, 17.95], [0.798, 10.126, 12.473], [0.636, 4.098, 14.295], [6.598, 9.834, 15.36], [2.544, 11.25, 13.532], [1.533, 3.034, 16.14], [3.118, 6.227, 14.644], [1.653, 5.516, 13.034], [9.267, 10.035, 15.961], [10.394, 1.147, 11.148], [8.486, 5.0, 14.2], [0.58, 6.938, 20.182], [8.126, 7.63, 15.599], [1.818, 7.807, 15.832], [7.147, 2.479, 13.831], [4.984, 3.426, 13.786], [7.25, 5.715, 15.917]]}, "notes_on_the_results": {"known_limit": "Where our DFT code holds a lanthanide's 4f shell in the core, it uses pslibrary's PAW files with an added f projector. That projector was set by agreement with VASP, so a repeat in VASP isn't wholly independent. "}, "run_times": ["melt and quench of 2 cells with the learned potential PET-MAD, 64 runs (162 atoms): 2,143 to 5,808 s each on 4 vCPUs (AMD EPYC, Intel Xeon).", "r²SCAN relaxation in our DFT code, 128 runs (162 atoms): 126 to 911 s each on 16 vCPUs (AMD EPYC, Intel Xeon).", "HSE06 single point in our DFT code, 4 runs (162 atoms): 661 to 1,191 s each on 16 vCPUs (AMD EPYC, Intel Xeon)."]}